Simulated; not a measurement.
{"formula": "Ta3Pt2N", "space_group": "P4_132", "property": "relaxed structure and formation energy", "method": {"name": "r²SCAN", "program": "dft", "known_error": "On alloys and other crystals with few anions or none in our tests, it missed measured formation enthalpies by 0.05 eV per atom and volumes by 1.5% on average. Its competing phases and elements may have used any of our builds. Put on one zero, their energies agreed within 0.13 meV per atom in nine of ten, but about one magnetic run in fifty ended in another state."}, "notes": ["A learned potential took the relaxation's first steps, and DFT finished it. No distortion of lower symmetry was looked for, except any that an order of spins or orbitals brings, so the crystal may be unstable against one.", "The values with spin–orbit coupling rest on a further run, with no atom moved. All the others leave it out.", "The hull is built from a list of measured and predicted phases of these elements, in the same method. Most of those were relaxed by a learned potential and then loosely by DFT, which in a few left the potential's cell as it was.", "In our tests the cohesive energies of 22 transition metals missed by 0.4 eV per atom on average, and a compound carries its elements' errors in proportion.", "The states at the Fermi level are averaged over about 0.1 eV.", "The formation energy is relative to bcc Ta, fcc Pt and N₂ molecules.", "Our list of phases has no other structure of this formula, so none was compared."], "structure": {"cell": {"a": 7.01}, "sites": [["Ta", "12d", 0.125, 0.2028, 0.4528], ["Pt", "8c", 0.0584, 0.0584, 0.0584], ["N", "4a", 0.375, 0.375, 0.375]], "relaxed_in": "r²SCAN", "before_relaxation": {"source": "a calculated one from the Alexandria database", "space_group": "P4_132", "cell": {"a": 7.058}, "sites": [["Ta", "12d", 0.125, 0.2037, 0.4537], ["Pt", "8c", 0.0591, 0.0591, 0.0591], ["N", "4a", 0.375, 0.375, 0.375]]}}, "values": {"formation_energy_eV_per_atom": -0.889, "energy_above_hull_meV_per_atom": 37, "cohesive_energy_eV_per_atom": 7.56, "band_gap_eV": 0.0, "states_at_fermi_level_per_eV_per_atom": 0.55, "unenhanced_sommerfeld_coefficient_mJ_per_K2_per_mol_of_atoms": 1.28, "density_g_per_cm3": 18.26, "volume_Å3_per_atom": 14.35, "magnetic_order": "none", "formation_energy_with_spin_orbit_eV_per_atom": -0.891, "band_gap_with_spin_orbit_eV": 0.0, "states_at_fermi_level_with_spin_orbit_per_eV_per_atom": 0.51, "dimensions_of_bonding": 3, "is_polar": false, "nearest_neighbours_Å": {"Ta–N": 2.2, "Pt–Pt": 2.65}, "neighbours": {"Ta": "2 N at 2.20 Å (155° apart), 6 Pt (2 at 2.81, 2 at 2.97 and 2 at 2.98 Å) and 6 Ta (4 at 2.94 and 2 at 2.96 Å)", "Pt": "3 Pt at 2.65 Å and 9 Ta (3 at 2.81, 3 at 2.97 and 3 at 2.98 Å)", "N": "6 Ta at 2.20 Å"}, "lowest_mixture_of_other_formulas": [{"formula": "Ta2N", "space_group": "P-31m", "share_of_atoms": 0.5, "formation_energy_eV_per_atom": -1.035, "structure_is_from": "the Materials Project"}, {"formula": "TaPt2", "space_group": "Cmcm", "share_of_atoms": 0.5, "formation_energy_eV_per_atom": -0.817, "structure_is_from": "the Materials Project"}], "energy_above_that_mixture_meV_per_atom": 37}, "notes_on_the_results": {"notes": ["No lower state came from starting with parallel or opposed spins."]}, "run_times": {"relaxation_and_ground_state": ["The learned potential PET-MAD, first guess at the structure, which DFT may not use (24 atoms): 11 s on 4 vCPUs (AMD EPYC).", "r²SCAN single point, 8 runs (24 atoms): from 34 s (5×5×5 k-mesh, light settings) to 77 s (5×5×5 k-mesh, spin-polarised, light settings) on 4 vCPUs (Intel Xeon), summing to 7.3 min.", "r²SCAN single point, 5 runs (spin-polarised, light settings): from 31 s (24 atoms, 5×5×5 k-mesh) to 91 s (48 atoms, 54 k-points) on 16 vCPUs (Intel Xeon), summing to 4.4 min.", "r²SCAN relaxation (24 atoms, 108 k-points, 5 steps): 13 s on 16 vCPUs (Intel Xeon).", "r²SCAN single point with band energies (24 atoms, 128 k-points, bands at 48 k-points): 35 s on 16 vCPUs (Intel Xeon).", "r²SCAN single point with density of states (24 atoms, 54 k-points, 432-point k-mesh for the density of states): 11 s on 16 vCPUs (AMD EPYC).", "r²SCAN+SOC single point with density of states (24 atoms, 54 k-points, 432-point k-mesh for the density of states): 75 s on 16 vCPUs (Intel Xeon).", "Together these used 2.3 vCPU-hours."]}}